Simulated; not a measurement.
{"formula": "C10H23NO4", "space_group": "P-1", "property": "electric field gradients and quadrupole couplings", "method": {"name": "r²SCAN+rVV10", "program": "dft", "known_error": "In our tests on 74 crystals, 83 quadrupole couplings of various elements lay typically 10% from the measured ones, and within 25% four times in five, though small ones can be far off."}, "notes": ["The gradients are for atoms at rest. Vzz is the tensor's principal value of largest size. A coupling is the size of eQVzz/h, for the isotope's tabulated quadrupole moment Q (Stone, IAEA, INDC(NDS)-0833, 2021). A site's number counts its element's sites in the structure's order.", "Our tests had no ²H, and no ¹⁴N in a molecule. Where water or a CH₃, NH₃ or NH₄ group turns, a measured coupling is an average, and can be far smaller.", "The remaining notes are on the crystal's structure and ground state.", "In a crystal of molecules, the gap in r²SCAN+rVV10 was typically 35 to 45% narrower than by G₀W₀ in our tests."], "caution": "Some of these results are doubtful; see the notes after them.", "structure": {"cell": {"a": 6.2, "b": 7.812, "c": 11.969, "alpha": 80.99, "beta": 84.3, "gamma": 84.71}, "sites": [["C", "2i", 0.0207, 0.1415, 0.2715], ["C", "2i", 0.1246, 0.6847, 0.8945], ["C", "2i", 0.1514, 0.6761, 0.5052], ["C", "2i", 0.204, 0.7178, 0.3891], ["C", "2i", 0.256, 0.6131, 0.7064], ["C", "2i", 0.3082, 0.67, 0.582], ["C", "2i", 0.353, 0.8808, 0.7703], ["C", "2i", 0.4151, 0.7554, 0.3484], ["C", "2i", 0.4275, 0.2498, 0.5758], ["C", "2i", 0.4806, 0.2927, 0.4599], ["H", "2i", -0.0121, 0.6055, 0.8988], ["H", "2i", -0.0117, 0.6422, 0.5368], ["H", "2i", 0.0295, 0.8313, 0.1177], ["H", "2i", 0.0198, 0.9218, 0.6423], ["H", "2i", 0.0816, 0.0465, 0.2161], ["H", "2i", 0.0838, 0.792, 0.9426], ["H", "2i", 0.0834, 0.7186, 0.3292], ["H", "2i", 0.1414, 0.2349, 0.27], ["H", "2i", 0.1269, 0.5242, 0.7223], ["H", "2i", 0.1821, 0.2685, 0.8882], ["H", "2i", 0.1862, 0.5836, 0.1527], ["H", "2i", 0.2668, 0.6062, 0.9252], ["H", "2i", 0.2621, 0.2243, 0.6081], ["H", "2i", 0.2882, 0.9876, 0.8154], ["H", "2i", 0.3042, 0.0707, 0.0239], ["H", "2i", 0.3566, 0.3354, 0.0218], ["H", "2i", 0.3887, 0.8717, 0.0487], ["H", "2i", 0.3993, 0.5493, 0.7459], ["H", "2i", 0.3569, 0.3031, 0.4006], ["H", "2i", 0.4018, 0.9298, 0.6823], ["H", "2i", 0.4306, 0.5928, 0.1086], ["H", "2i", 0.4569, 0.7849, 0.2576], ["H", "2i", 0.4887, 0.8081, 0.8119], ["O", "2i", 0.0579, 0.2601, 0.8409], ["O", "2i", 0.2606, 0.9551, 0.0613], ["O", "2i", 0.321, 0.5091, 0.1447], ["O", "2i", 0.3896, 0.2715, 0.9582], ["N", "2i", 0.1782, 0.7608, 0.7735]], "relaxed_in": "r²SCAN+rVV10", "starting_structure": "a measured one from the Crystallography Open Database"}, "values": {"sites": {"C1": {"Vzz_1e21_V_per_m2": 3.96, "asymmetry": 0.19}, "C2": {"Vzz_1e21_V_per_m2": 4.4, "asymmetry": 0.02}, "C3": {"Vzz_1e21_V_per_m2": 2.85, "asymmetry": 0.26}, "C4": {"Vzz_1e21_V_per_m2": 3.27, "asymmetry": 0.05}, "C5": {"Vzz_1e21_V_per_m2": 4.09, "asymmetry": 0.35}, "C6": {"Vzz_1e21_V_per_m2": 2.3, "asymmetry": 0.6}, "C7": {"Vzz_1e21_V_per_m2": 4.08, "asymmetry": 0.05}, "C8": {"Vzz_1e21_V_per_m2": 3.31, "asymmetry": 0.02}, "C9": {"Vzz_1e21_V_per_m2": 2.98, "asymmetry": 0.15}, "C10": {"Vzz_1e21_V_per_m2": 2.88, "asymmetry": 0.25}, "H1": {"Vzz_1e21_V_per_m2": 2.7, "asymmetry": 0.1, "isotope": "2H", "quadrupole_coupling_size_MHz": 0.187, "highest_NQR_line_MHz": 0.145}, "H2": {"Vzz_1e21_V_per_m2": 2.87, "asymmetry": 0.07, "isotope": "2H", "quadrupole_coupling_size_MHz": 0.198, "highest_NQR_line_MHz": 0.152}, "H3": {"Vzz_1e21_V_per_m2": 3.53, "asymmetry": 0.08, "isotope": "2H", "quadrupole_coupling_size_MHz": 0.244, "highest_NQR_line_MHz": 0.188}, "H4": {"Vzz_1e21_V_per_m2": 2.77, "asymmetry": 0.08, "isotope": "2H", "quadrupole_coupling_size_MHz": 0.191, "highest_NQR_line_MHz": 0.147}, "H5": {"Vzz_1e21_V_per_m2": 2.57, "asymmetry": 0.09, "isotope": "2H", "quadrupole_coupling_size_MHz": 0.177, "highest_NQR_line_MHz": 0.137}, "H6": {"Vzz_1e21_V_per_m2": 2.68, "asymmetry": 0.11, "isotope": "2H", "quadrupole_coupling_size_MHz": 0.186, "highest_NQR_line_MHz": 0.144}, "H7": {"Vzz_1e21_V_per_m2": 2.71, "asymmetry": 0.06, "isotope": "2H", "quadrupole_coupling_size_MHz": 0.187, "highest_NQR_line_MHz": 0.143}, "H8": {"Vzz_1e21_V_per_m2": 2.7, "asymmetry": 0.09, "isotope": "2H", "quadrupole_coupling_size_MHz": 0.187, "highest_NQR_line_MHz": 0.144}, "H9": {"Vzz_1e21_V_per_m2": 2.62, "asymmetry": 0.09, "isotope": "2H", "quadrupole_coupling_size_MHz": 0.181, "highest_NQR_line_MHz": 0.14}, "H10": {"Vzz_1e21_V_per_m2": 2.26, "asymmetry": 0.15, "isotope": "2H", "quadrupole_coupling_size_MHz": 0.156, "highest_NQR_line_MHz": 0.123}, "H11": {"Vzz_1e21_V_per_m2": 3.49, "asymmetry": 0.13, "isotope": "2H", "quadrupole_coupling_size_MHz": 0.241, "highest_NQR_line_MHz": 0.189}, "H12": {"Vzz_1e21_V_per_m2": 2.72, "asymmetry": 0.1, "isotope": "2H", "quadrupole_coupling_size_MHz": 0.188, "highest_NQR_line_MHz": 0.146}, "H13": {"Vzz_1e21_V_per_m2": 2.88, "asymmetry": 0.05, "isotope": "2H", "quadrupole_coupling_size_MHz": 0.199, "highest_NQR_line_MHz": 0.152}, "H14": {"Vzz_1e21_V_per_m2": 2.65, "asymmetry": 0.1, "isotope": "2H", "quadrupole_coupling_size_MHz": 0.183, "highest_NQR_line_MHz": 0.142}, "H15": {"Vzz_1e21_V_per_m2": 2.96, "asymmetry": 0.14, "isotope": "2H", "quadrupole_coupling_size_MHz": 0.205, "highest_NQR_line_MHz": 0.161}, "H16": {"Vzz_1e21_V_per_m2": 4.16, "asymmetry": 0.01, "isotope": "2H", "quadrupole_coupling_size_MHz": 0.288, "highest_NQR_line_MHz": 0.217}, "H17": {"Vzz_1e21_V_per_m2": 2.83, "asymmetry": 0.16, "isotope": "2H", "quadrupole_coupling_size_MHz": 0.196, "highest_NQR_line_MHz": 0.154}, "H18": {"Vzz_1e21_V_per_m2": 2.5, "asymmetry": 0.07, "isotope": "2H", "quadrupole_coupling_size_MHz": 0.173, "highest_NQR_line_MHz": 0.133}, "H19": {"Vzz_1e21_V_per_m2": 2.89, "asymmetry": 0.07, "isotope": "2H", "quadrupole_coupling_size_MHz": 0.2, "highest_NQR_line_MHz": 0.154}, "H20": {"Vzz_1e21_V_per_m2": 2.76, "asymmetry": 0.08, "isotope": "2H", "quadrupole_coupling_size_MHz": 0.19, "highest_NQR_line_MHz": 0.146}, "H21": {"Vzz_1e21_V_per_m2": 2.51, "asymmetry": 0.16, "isotope": "2H", "quadrupole_coupling_size_MHz": 0.173, "highest_NQR_line_MHz": 0.137}, "H22": {"Vzz_1e21_V_per_m2": 2.79, "asymmetry": 0.05, "isotope": "2H", "quadrupole_coupling_size_MHz": 0.193, "highest_NQR_line_MHz": 0.147}, "H23": {"Vzz_1e21_V_per_m2": 2.7, "asymmetry": 0.09, "isotope": "2H", "quadrupole_coupling_size_MHz": 0.187, "highest_NQR_line_MHz": 0.144}, "O1": {"Vzz_1e21_V_per_m2": -11.4, "asymmetry": 0.97, "isotope": "17O", "quadrupole_coupling_size_MHz": 7.07, "highest_NQR_line_MHz": 1.88}, "O2": {"Vzz_1e21_V_per_m2": -12.5, "asymmetry": 0.8, "isotope": "17O", "quadrupole_coupling_size_MHz": 7.71, "highest_NQR_line_MHz": 2.11}, "O3": {"Vzz_1e21_V_per_m2": -12.5, "asymmetry": 0.84, "isotope": "17O", "quadrupole_coupling_size_MHz": 7.74, "highest_NQR_line_MHz": 2.1}, "O4": {"Vzz_1e21_V_per_m2": 11.8, "asymmetry": 0.1, "isotope": "17O", "quadrupole_coupling_size_MHz": 7.31, "highest_NQR_line_MHz": 2.19}, "N": {"Vzz_1e21_V_per_m2": -0.41, "asymmetry": 0.3, "Vzz_axis": "at 18° to its shortest bond (to C)", "isotope": "14N", "quadrupole_coupling_size_MHz": 0.2, "highest_NQR_line_MHz": 0.165}}}, "ground_state": {"method": "r²SCAN+rVV10", "program": "dft", "energy_above_hull_meV_per_atom": 107, "magnetic_order": "none"}, "notes_on_the_results": {"notes": ["By Löwdin's projections, N's p orbital along the axis of Vzz holds 1.23 electrons, and the two across it 1.22 each on average. These counts move charge from anions to cations, so they compare only between sites with like neighbours, and to about 0.03 electron. In our tests an imbalance of under 0.2 electron followed the gradient poorly.", "Where the asymmetry is near 1, Vzz's sign and axis say little.", "The remaining notes are on the crystal's structure and ground state.", "Its volume ends 6% smaller than in the measured structure from which it began. The calculation leaves out thermal and zero-point expansion."]}, "run_times": {"this_property": ["r²SCAN+rVV10 single point with electric field gradients (76 atoms, 80 k-points): 16 s on 16 vCPUs (AMD EPYC).", "r²SCAN+rVV10 single point (76 atoms, 80 k-points): 35 s on 16 vCPUs (AMD EPYC).", "Together these used 14 vCPU-minutes."]}}